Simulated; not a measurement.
{"formula": "Tm3Cu4Sn4", "space_group": "Immm", "property": "relaxed structure and formation energy", "method": {"name": "r²SCAN", "program": "our DFT code", "known_error": "On compounds of trivalent lanthanides with 4f in the core in our tests, it missed measured volumes by 1.5% and five formation enthalpies by 0.1 eV per atom on average. Its competing phases and elements may have used one too. Put on one zero, their energies agreed within 0.13 meV per atom in nine of ten, but about one magnetic run in fifty ended in another state."}, "notes": ["A learned potential took the relaxation's first steps, and DFT finished it. No distortion of lower symmetry was looked for, except any that an order of spins or orbitals brings, so the crystal may be unstable against one.", "The values with spin–orbit coupling rest on a further run, with no atom moved. All the others leave it out. The coupling's change in the states at the Fermi level is from a coarse mesh of k-points, which in our tests left it up to 0.06 per eV per atom off.", "The hull is built from a list of measured and predicted phases of these elements, in the same method. Most of those were relaxed by a learned potential and then loosely by DFT, which in a few left the potential's cell as it was.", "The states at the Fermi level are averaged over about 0.1 eV.", "A label such as Tm1 counts that element's sites, in the structure's order.", "The formation energy is relative to hcp Tm (taken without spin, though weak 5d moments would lower it by about 25 meV per atom), fcc Cu and grey Sn.", "Tm is calculated as trivalent, with its 4f electrons held in the core, so their moment and levels are left out. Its PAW file is pslibrary's, regenerated with an added f projector that was set by agreement with VASP.", "Holding 4f in the core leaves false steps in formation energy from one lanthanide to the next. The energy above the hull mostly cancels these steps. r²SCAN puts grey tin, the reference for Sn, about 0.1 eV per atom too far below white tin, the metal (against the real difference in Mehl et al., arXiv:2010.07168). So a metal's formation energy can be about 0.1 eV too high for each Sn atom, as our fit to measured intermetallics also finds, with a wide scatter. That changes its energy above the hull only where elemental Sn is a competing phase. A frozen 4f shell overstates the lanthanides' contraction. In our r²SCAN tests against measured cells, insulators' volumes were typically 2% too large with Pr or Nd and 1 to 2% too small with Dy to Tm, against 0.5% too large with Y, La or Lu.", "Its values with spin–orbit coupling are our DFT code's without it, plus the changes that VASP finds in r²SCAN, since our DFT code can't add it with our PAW files that hold 4f electrons in the core."], "structure": {"cell": {"a": 4.398, "b": 6.887, "c": 14.49}, "sites": [["Tm", "2a", 0, 0, 0], ["Tm", "4j", 0.5, 0, 0.3687], ["Cu", "8l", 0, 0.3112, 0.3284], ["Sn", "4h", 0, 0.2035, 0.5], ["Sn", "4i", 0, 0, 0.216]], "relaxed_in": "r²SCAN", "before_relaxation": {"source": "a calculated one from the Materials Project", "space_group": "Immm", "cell": {"a": 4.404, "b": 6.883, "c": 14.503}, "sites": [["Tm", "2a", 0, 0, 0], ["Tm", "4j", 0.5, 0, 0.369], ["Cu", "8l", 0, 0.3115, 0.3281], ["Sn", "4h", 0, 0.2038, 0.5], ["Sn", "4i", 0, 0, 0.2163]]}}, "values": {"formation_energy_eV_per_atom": -0.529, "energy_above_hull_meV_per_atom": 27, "band_gap_eV": 0.0, "states_at_fermi_level_per_eV_per_atom": 0.19, "unenhanced_sommerfeld_coefficient_mJ_per_K2_per_mol_of_atoms": 0.46, "density_g_per_cm3": 9.35, "volume_Å3_per_atom": 19.95, "magnetic_order_without_4f_moments": "none", "formation_energy_with_spin_orbit_eV_per_atom": -0.527, "band_gap_with_spin_orbit_eV": 0.0, "states_at_fermi_level_with_spin_orbit_per_eV_per_atom": 0.19, "dimensions_of_bonding": 3, "is_polar": false, "nearest_neighbours_Å": {"Cu–Sn": 2.59, "Tm–Sn": 3.0}, "neighbours": {"Tm1": "6 Sn (4 at 3.00 and 2 at 3.13 Å)", "Tm2": "6 Sn (2 at 3.12 and 4 at 3.23 Å), 6 Cu (4 at 3.13 and 2 at 3.14 Å) and 1 Tm at 3.80 Å [2 more Sn at 3.66 Å]", "Cu": "4 Sn (1 at 2.59, 2 at 2.63 and 1 at 2.69 Å), 1 Cu at 2.60 Å and 3 Tm (2 at 3.13 and 1 at 3.14 Å)", "Sn1": "2 Cu at 2.59 Å, 1 Sn at 2.80 Å and 6 Tm (2 at 3.00 and 4 at 3.23 Å)", "Sn2": "6 Cu (4 at 2.63 and 2 at 2.69 Å) and 3 Tm (2 at 3.12 and 1 at 3.13 Å) [2 more Tm at 3.66 Å]"}, "lowest_mixture_of_other_formulas": [{"formula": "TmCuSn", "space_group": "F-43m", "share_of_atoms": 0.818, "formation_energy_eV_per_atom": -0.679, "structure_is_by_analogy": true}, {"formula": "Cu", "share_of_atoms": 0.091}, {"formula": "Sn", "share_of_atoms": 0.091}], "energy_above_that_mixture_meV_per_atom": 27}, "measured": ["Measured on Tm3Cu4Sn4 (C2/m): volume 19.97 Å³/atom (diffraction)."], "notes_on_the_results": {"notes": ["Another structure of this formula, one from the Materials Project in space group C2/m, lies 1 meV per atom below the crystal, which counts as a tie, and has nearly the same volume.", "The relaxed crystal is itself among the listed phases, one from the Materials Project, and the Materials Project or the COD lists a sample in its space group.", "No lower state came from starting with parallel spins."]}, "run_times": {"relaxation_and_ground_state": ["The learned potential PET-OMat, first guess at the structure, which DFT may not use (11 atoms): 8 s on 4 vCPUs (Intel Xeon).", "Our DFT code, r²SCAN single point, 5 runs (11 atoms): from 12 s (135 k-points, light settings) to 46 s (432 k-points) on 4 vCPUs (AMD EPYC), summing to 2.0 min.", "Our DFT code, r²SCAN relaxation (11 atoms, 200 k-points, 5 steps): 10 s on 16 vCPUs (AMD EPYC).", "Our DFT code, r²SCAN single point with band energies (11 atoms, 192 k-points, bands at 171 k-points): 18 s on 16 vCPUs (AMD EPYC)."]}}